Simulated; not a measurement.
{"formula": "BaZn(BO3)F", "space_group": "P-6", "property": "surface energy and band edges", "of": {"face": "(1 1 -2 2)", "terminations": ["O, with O at 0.12 Å and BaZnBF at 0.50 Å beneath it as cut", "O, with BaZnBF at 0.89 Å beneath it as cut"]}, "method": {"name": "r²SCAN on a slab, with HSE06 for the band edges that are marked so", "program": "dft", "known_error": "In our tests on ten faces, ionisation energies were on average 0.4 eV off in HSE06 and 0.8 in r²SCAN, and up to 1.1 and 1.7 too low (MgO), and seven faces' affinities 0.3 and 0.4 eV off on average, and up to 0.9 and 1.2; the surface energy is untested."}, "notes": ["The band edges are the crystal's own, and leave out the face's states in the gap, which either side may hold.", "The cut breaks 10.3 Ba–O (2.79 Å), 3.4 Ba–F (2.92 Å), 3.4 Zn–F (2.15 Å) and 3.4 Zn–O (1.95 Å) bonds per nm², for the two new faces together.", "The slab's two sides differ, so its energy and stress are their means, and any pair of numbers is in the order of the terminations.", "The slab is bare and stoichiometric. A learned potential (PET-OMat) chose its cut and starting positions, from which r²SCAN relaxed it, with its middle held. A reconstruction may have been missed.", "The remaining notes are on the crystal's structure and ground state.", "The gap in r²SCAN is typically 20 to 30% too narrow, by our tests."], "caution": "Some of these results are doubtful; see the notes after them.", "values": {"mean_surface_energy_J_per_m2": 0.83, "ionisation_energy_eV": [5.96, 6.13], "electron_affinity_eV": [1.71, 1.88], "ionisation_energy_hse06_eV": [6.78, 6.95], "electron_affinity_hse06_eV": [1.31, 1.48], "filled_surface_states_above_valence_top_eV": 0.39, "empty_surface_states_below_conduction_bottom_eV": 0.15, "mean_tensile_surface_stress_averaged_over_directions_N_per_m": 0.0, "outer_atoms_move_out_from_slab_middle_A": [{"O": 0.19}, {"O": -0.18}]}, "structure": {"cell": {"a": 5.062, "c": 4.294}, "sites": [["Ba", "1a", 0, 0, 0], ["Zn", "1d", "1/3", "2/3", 0.5], ["B", "1f", "2/3", "1/3", 0.5], ["O", "3k", 0.3837, 0.074, 0.5], ["F", "1c", "1/3", "2/3", 0]], "relaxed_in": "r²SCAN", "starting_structure": "a measured one from the Crystallography Open Database", "slab": {"atoms": 77, "thickness_A": 18.0, "surface_cell": {"a": 6.64, "b": 8.77, "gamma": 90.0}}}, "ground_state": {"method": "r²SCAN", "program": "dft", "energy_above_hull_meV_per_atom": 8, "magnetic_order": "none"}, "notes_on_the_results": {"notes": ["Relaxing moves O atoms by up to 2.2 Å, so the values are of a face that has rearranged, and may no longer end as it was cut."]}, "run_times": {"this_property": ["The learned potential PET-OMat, first guess at the structure, which DFT may not use (7 atoms): 11 s on 4 vCPUs (AMD EPYC).", "The learned potential PET-OMat, screening and relaxations of candidate slabs, 5 runs (at most 128 atoms): from 1.8 min (1 face) to 7.8 min (12 faces) on 16 vCPUs, summing to 18 min.", "r²SCAN relaxation in a fixed cell, 5 runs (cell with vacuum): from 48 s (35 atoms, 8 k-points, 9 steps) to 98 s (77 atoms, 6 k-points, 11 steps) on 16 vCPUs (AMD EPYC), summing to 5.7 min.", "r²SCAN single point, 13 runs: from 17 s (49 atoms, 4 k-points, cell with vacuum) to 7.1 min (84 atoms, 54 k-points, cell with vacuum) on 16 vCPUs (AMD EPYC), summing to 19 min.", "r²SCAN single point, 7 runs: from 9 s (7 atoms, 192 k-points) to 2.1 min (7 atoms, 2,430 k-points) on 4 vCPUs (AMD EPYC), summing to 4.0 min.", "r²SCAN single point with band energies, 2 runs (cell with vacuum): 76 s (49 atoms, 15 k-points, bands at 35 k-points) and 2.1 min (77 atoms, 12 k-points, bands at 20 k-points) on 16 vCPUs (AMD EPYC).", "r²SCAN single point with band energies (7 atoms, 80 k-points, bands at 1 k-point): 7 s on 4 vCPUs (AMD EPYC).", "HSE06 single point with band energies (7 atoms, 80 k-points, bands at 3 k-points): 10 s on 16 vCPUs (AMD EPYC).", "HSE06 single point, 2 runs (cell with vacuum): 7.4 min (35 atoms, 6 k-points) and 14 min (49 atoms, 4 k-points) on 16 vCPUs (AMD EPYC).", "Together these used 18 vCPU-hours.", "These runs were for 5 cuts of its faces together."]}}